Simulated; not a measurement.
{"formula": "CrMn", "space_group": "Imma", "property": "magnetic ordering temperature, exchange couplings and magnons", "method": {"name": "r²SCAN linear response, with a classical Monte Carlo", "program": "The DFT code and UppASD 6.0.2"}, "notes": ["The spins are turned slightly, with all the electrons free to relax, and the energy is mapped on E = −Σ J e·e over pairs of unit vectors, so a positive J favours parallel spins.", "The Curie–Weiss temperature is much rougher than an ordering temperature, and can have the wrong sign where couplings compete.", "A coupling's neighbours are the number of such pairs that an atom of its first site has, on average.", "The remaining notes are on the crystal's structure and ground state.", "r²SCAN puts the magnetic metals Cr, Fe and Co too low in energy beside many of their compounds, so one that has been made can seem unstable, most of all where that element is among its competing phases.", "r²SCAN can give a metal moments that are too large, or that the real one lacks, and can choose the wrong order.", "r²SCAN's large moments on Cr or Mn made several metals' volumes over 5% too large in our tests."], "caution": "Some of these results are doubtful; see the notes after them.", "values": {"neel_temperature_K": 1920, "mean_field_temperature_K": 2740, "curie_weiss_temperature_K": -4200, "model_keeps_the_order": true, "magnon_bandwidth_meV": 617, "fastest_magnon_speed_km_per_s": 93, "mean_spins_with_what_they_induce_μB": {"Cr": 3.26, "Mn": 3.68}, "chief_couplings": [{"pair": "Mn–Mn", "distance_Å": 2.63, "neighbours": 2, "spins": "opposed", "J_meV": 26.6}, {"pair": "Mn–Mn", "distance_Å": 2.98, "neighbours": 2, "spins": "parallel", "J_meV": -43.8}, {"pair": "Mn–Mn", "distance_Å": 3.11, "neighbours": 2, "spins": "parallel", "J_meV": -70.1}, {"pair": "Cr–Mn", "distance_Å": 2.64, "neighbours": 4, "spins": "opposed", "J_meV": -90.8}, {"pair": "Cr–Mn", "distance_Å": 2.66, "neighbours": 2, "spins": "opposed", "J_meV": -85.6}, {"pair": "Cr–Mn", "distance_Å": 3.09, "neighbours": 2, "spins": "parallel", "J_meV": -49.3}, {"pair": "Cr–Cr", "distance_Å": 2.66, "neighbours": 2, "spins": "opposed", "J_meV": -206.3}, {"pair": "Cr–Cr", "distance_Å": 2.98, "neighbours": 2, "spins": "parallel", "J_meV": 1.1}, {"pair": "Cr–Cr", "distance_Å": 3.09, "neighbours": 2, "spins": "parallel", "J_meV": -23.5}]}, "structure": {"cell": {"a": 2.975, "b": 4.364, "c": 8.779}, "sites": [["Cr", "4e", 0, 0.25, 0.1246], ["Mn", "4e", 0, 0.25, 0.6264]], "relaxed_in": "r²SCAN", "starting_structure": "a calculated one from the Alexandria database"}, "ground_state": {"method": "r²SCAN", "program": "dft", "energy_above_hull_meV_per_atom": 22, "magnetic_order": "antiferromagnetic"}, "notes_on_the_results": {"notes": ["In this calculation it is a metal.", "All of one atom's couplings add up to: Cr +941, Mn +290 meV. In such a sum each counts as positive where it favours this order. The model fades them out between 12 and 24 Å, and each sum is of the faded ones, though the chief couplings are given whole. In the model, parallel spins lie 858 meV per spin above this order, with the structure held.", "In the model this order is stable against every small turn, so no spiral, canting or other order lies lower.", "Couplings that oppose this order cancel 41% of those that favour it. The Monte Carlo's figure is sensitive to errors in that share.", "The magnons are from linear spin-wave theory without anisotropy. The long waves' speed in the slowest direction couldn't be settled. The higher magnons would be broadened by the electrons' spin flips.", "The response is on a k-mesh of 1,000 points, with a smearing of 0.1 eV.", "A metal's distant couplings converge slowly. In our test on 142 metals of up to 16 atoms, by the force theorem, a k-mesh 1.5 times as fine, with the couplings faded out by 36 Å, changed the mean-field temperature by a median 1%. It changed those stiffnesses and magnon speeds that we would give as values by a median 3%, and one in ten by over 14%, and it reversed the order's stability against small turns in 9 of the metals."]}, "run_times": {"this_property": ["r²SCAN single point (8 atoms, 150 k-points, spin-polarised, light settings): 6 s on 4 vCPUs (Intel Xeon).", "r²SCAN single point with exchange couplings (8 atoms, 1,000 k-points, spin-polarised): 23 min on 8 vCPUs (Intel Xeon).", "UppASD, classical Heisenberg Monte Carlo temperature scan with the model's ground state and spin waves (8 spins and 16,168 couplings per cell, supercells of some thousands of spins): 22 min on 4 vCPUs (AMD EPYC).", "Together these used 4.5 vCPU-hours."]}}